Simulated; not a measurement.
{"formula": "La6Ge3TeSe2", "space_group": "C2/m", "property": "plasma frequency and Fermi velocity", "method": {"name": "r²SCAN+rVV10", "program": "The DFT code and BoltzTraP2 26.3.1", "known_error": "In our tests on 28 metals, its plasma frequencies missed the measured ones by 13% in the median and were mostly too high, most of all in the magnets Fe and FeSn, at 1.7 and 2.6 times the measured."}, "notes": ["BoltzTraP2 interpolated the bands from 1171 irreducible k-points. The sums over the Fermi surface are at 300 K, without spin–orbit coupling. The plasma frequency is Drude's, unscreened. All electrons are taken to have one mean free path λ, which isn't calculated. Correlations that make electrons heavier are left out."], "caution": "Some of these results are doubtful; see the notes after them.", "values": {"plasma_frequency_eV": 1.02, "rms_fermi_velocity_1e5_m_per_s": 3.26, "resistivity_times_mean_free_path_1e-16_ohm_m2": 169, "lowest_plasma_frequency_eV": 0.86, "highest_plasma_frequency_eV": 1.15, "resistivity_times_mean_free_path_along_best_axis_1e-16_ohm_m2": 142, "resistivity_times_mean_free_path_along_worst_axis_1e-16_ohm_m2": 229}, "structure": {"cell": {"a": 19.325, "b": 4.419, "c": 8.881, "beta": 103.57}, "sites": [["La", "4i", 0.1645, 0, 0.0895], ["La", "4i", 0.173, 0, 0.5793], ["La", "4i", 0.4983, 0, 0.7661], ["Ge", "2a", 0, 0, 0], ["Ge", "4i", 0.3343, 0, 0.6682], ["Te", "2c", 0, 0, 0.5], ["Se", "4i", 0.3324, 0, 0.1654]], "relaxed_in": "r²SCAN+rVV10", "starting_structure": "a calculated one from the Alexandria database"}, "ground_state": {"method": "r²SCAN+rVV10", "program": "dft", "energy_above_hull_meV_per_atom": 18, "magnetic_order": "none"}, "notes_on_the_results": {"notes": ["The plasma frequency is 1.15 eV at 15° from [101], 1.04 along b and 0.86 at 27° from [10−1], with a root mean square of 1.02. On their own k-mesh, these sums have 0.12 states per eV and atom at the Fermi level.", "The resistivity times λ is 142 × 10⁻¹⁶ Ω m² at 14° from [101], 159 along b and 229 at 27° from [10−1], with a harmonic mean of 169.", "In this method it has few carriers, whose number rests on a slight overlap of the bands, so these figures are only rough.", "The remaining notes are on the crystal's structure and ground state.", "The ground state's bands, in r²SCAN+rVV10, touch or overlap only slightly, and that functional can close a real gap."]}, "run_times": {"this_property": ["r²SCAN+rVV10 single point with band energies, 7 runs (12 atoms, 135 k-points): from 19 s (bands at 69 k-points) to 73 s (bands at 1,171 k-points) on 16 vCPUs (AMD EPYC), summing to 4.2 min.", "BoltzTraP2, band interpolation and Boltzmann transport, 4 runs (12 atoms, 9 bands): from 3 s (69 irreducible k-points) to 7 s (1,171 irreducible k-points) on 4 vCPUs (AMD EPYC), summing to 17 s.", "Together these used 68 vCPU-minutes."]}}